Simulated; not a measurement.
{"formula": "Hf3Ru2Pt", "space_group": "P4/mmm", "property": "relaxed structure and formation energy", "method": {"name": "r²SCAN", "program": "dft", "known_error": "On alloys and other crystals with few anions or none in our tests, it missed measured formation enthalpies by 0.05 eV per atom and volumes by 1.5% on average. Its competing phases and elements may have used any of our builds. Put on one zero, their energies agreed within 0.13 meV per atom in nine of ten, but about one magnetic run in fifty ended in another state."}, "notes": ["A learned potential took the relaxation's first steps, and DFT finished it. No distortion of lower symmetry was looked for, except any that an order of spins or orbitals brings, so the crystal may be unstable against one.", "The values with spin–orbit coupling rest on a further run, with no atom moved. All the others leave it out.", "The hull is built from a list of measured and predicted phases of these elements, in the same method. Most of those were relaxed by a learned potential and then loosely by DFT, which in a few left the potential's cell as it was.", "In our tests the cohesive energies of 22 transition metals missed by 0.4 eV per atom on average, and a compound carries its elements' errors in proportion.", "The states at the Fermi level are averaged over about 0.1 eV.", "A label such as Hf1 counts that element's sites, in the structure's order.", "The formation energy is relative to hcp Hf, hcp Ru and fcc Pt.", "Our list of phases has no other structure of this formula, so none was compared."], "values": {"formation_energy_eV_per_atom": -0.881, "energy_above_hull_meV_per_atom": 103, "cohesive_energy_eV_per_atom": 7.11, "band_gap_eV": 0.0, "states_at_fermi_level_per_eV_per_atom": 0.58, "unenhanced_sommerfeld_coefficient_mJ_per_K2_per_mol_of_atoms": 1.36, "density_g_per_cm3": 14.91, "volume_Å3_per_atom": 17.31, "magnetic_order": "none", "formation_energy_with_spin_orbit_eV_per_atom": -0.883, "band_gap_with_spin_orbit_eV": 0.0, "states_at_fermi_level_with_spin_orbit_per_eV_per_atom": 0.58, "dimensions_of_bonding": 3, "is_polar": false, "nearest_neighbours_Å": {"Hf–Ru": 2.8, "Hf–Pt": 2.87}, "neighbours": {"Hf1": "8 Ru at 2.81 Å and 6 Hf (4 at 3.22 and 2 at 3.27 Å)", "Hf2": "4 Ru at 2.80 Å, 4 Pt at 2.87 Å and 6 Hf (4 at 3.22, 1 at 3.27 and 1 at 3.48 Å)", "Ru": "8 Hf (4 at 2.80 and 4 at 2.81 Å) and 5 Ru (4 at 3.22 and 1 at 3.28 Å)", "Pt": "8 Hf at 2.87 Å and 4 Pt at 3.22 Å"}, "shortest_distances_of_other_pairs_Å": {"Ru–Pt": 3.37}, "lowest_mixture_of_other_formulas": [{"formula": "HfRu", "space_group": "Pm-3m", "share_of_atoms": 0.667, "formation_energy_eV_per_atom": -0.864, "structure_is_from": "the Materials Project"}, {"formula": "HfPt", "space_group": "Cmcm", "share_of_atoms": 0.333, "formation_energy_eV_per_atom": -1.221, "structure_is_from": "the Materials Project"}], "energy_above_that_mixture_meV_per_atom": 103}, "structure": {"cell": {"a": 3.221, "c": 10.014}, "sites": [["Hf", "1a", 0, 0, 0], ["Hf", "2g", 0, 0, 0.3261], ["Ru", "2h", 0.5, 0.5, 0.1638], ["Pt", "1d", 0.5, 0.5, 0.5]], "relaxed_in": "r²SCAN", "before_relaxation": {"source": "a calculated one from the Alexandria database", "space_group": "P4/mmm", "cell": {"a": 3.317, "c": 9.542}, "sites": [["Hf", "1a", 0, 0, 0], ["Hf", "2g", 0, 0, 0.3311], ["Ru", "2h", 0.5, 0.5, 0.1677], ["Pt", "1d", 0.5, 0.5, 0.5]]}}, "notes_on_the_results": {"notes": ["No lower state came from starting with parallel or opposed spins."]}, "run_times": {"relaxation_and_ground_state": ["The learned potential PET-MAD, first guess at the structure, which DFT may not use (6 atoms): 10 s on 4 vCPUs (AMD EPYC).", "r²SCAN single point, 12 runs: from 6 s (6 atoms, 384 k-points, light settings) to 52 s (12 atoms, 200 k-points, spin-polarised, light settings) on 4 vCPUs, summing to 3.5 min.", "r²SCAN relaxation (6 atoms, 384 k-points, 8 steps): 40 s on 4 vCPUs (Intel Xeon).", "r²SCAN relaxation (6 atoms, 864 k-points, 5 steps): 13 s on 16 vCPUs (Intel Xeon).", "r²SCAN single point with band energies (6 atoms, 432 k-points, bands at 207 k-points): 18 s on 4 vCPUs (AMD EPYC).", "r²SCAN single point with density of states (6 atoms, 243 k-points, 1,944-point k-mesh for the density of states): 22 s on 4 vCPUs (Intel Xeon).", "r²SCAN+SOC single point with density of states (6 atoms, 243 k-points, 1,944-point k-mesh for the density of states): 14 s on 16 vCPUs (AMD EPYC).", "Together these used 27 vCPU-minutes."]}}